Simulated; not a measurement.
{"formula": "MgGa2S4", "space_group": "I-4", "property": "spin–orbit splittings at the band edges", "method": {"name": "r²SCAN with spin–orbit coupling", "program": "dft", "known_error": "In our tests on 11 semiconductors with no atom heavier than tellurium, r²SCAN's split-off energies were typically 5% under the measured ones (in Carrier and Wei, arXiv:cond-mat/0403409), while its gaps are usually too narrow, and its spin splittings have had only one test against measurement (Sakano et al., arXiv:1205.3005)."}, "notes": ["The bands, and so the gap, were made self-consistent with spin–orbit coupling, with no atom moved.", "The remaining notes are on the crystal's structure and ground state.", "The gap in r²SCAN is typically 20 to 30% too narrow, by our tests."], "structure": {"cell": {"a": 5.519, "c": 10.216}, "sites": [["Mg", "2a", 0, 0, 0], ["Ga", "2b", 0, 0, 0.5], ["Ga", "2c", 0, 0.5, 0.25], ["S", "8g", 0.2345, 0.239, 0.3682]], "relaxed_in": "r²SCAN", "starting_structure": "a calculated one from the Alexandria database"}, "values": {"r²SCAN_gap_without_the_coupling_eV": 3.36, "r²SCAN_gap_with_the_coupling_eV": 3.35, "valence_top_at": "Γ", "conduction_bottom_at": "Γ", "valence_split_off_energy_eV": 0.078, "valence_spin_splitting_meV": 7, "valence_spin_splitting_coefficient_α_eV_Å": 0.14, "conduction_spin_splitting_meV": 0, "conduction_spin_splitting_coefficient_α_eV_Å": "under 0.05"}, "ground_state": {"method": "r²SCAN", "program": "dft", "energy_above_hull_meV_per_atom": 6, "magnetic_order": "none"}, "notes_on_the_results": {"notes": ["Without the coupling, the valence edge at Γ has three levels within 69 meV. With it, the second pair of levels there lies 56 meV lower than the first, and the third 120 meV lower. That fits one threefold level which the crystal field has split, with a split-off energy of 78 meV, though the levels' orbitals weren't examined.", "Without the coupling, the conduction edge isn't a threefold level that lies clear of the other bands, so it gets no split-off energy.", "Spins at the valence edge: the band's two branches lie 7.4 meV apart. The edge lies 0.027 Å⁻¹ from Γ, where time reversal makes them meet, and under 1 meV higher than the band there. Near Γ they part by 2αk, with a linear coefficient α of 0.14 eV Å across [0 0 1] and next to nothing along it. The spins turn the opposite way to k as k goes round the point, in Dresselhaus's pattern. Their component along any one axis makes up at most 50% of their squared length, with each direction of k weighted by its splitting squared. Rashba's pattern makes up 0% of the spins' squared length, with the same weights.", "Spins at the conduction edge: the band's two branches lie within 1 meV of each other. Near Γ they have no splitting that is linear in k, or one with a coefficient under 0.05 eV Å.", "The remaining notes are on the crystal's structure and ground state.", "The crystal lies 6 meV per atom above another structure of this formula, one from the Materials Project in space group C2/c."]}, "run_times": {"this_property": ["r²SCAN+SOC single point with band energies (7 atoms, 4×4×4 k-mesh, with a search for the band edges over many further k-points): 13 s on 16 vCPUs (AMD EPYC)."]}}